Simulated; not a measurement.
{"formula": "MoO3", "space_group": "Pc", "property": "band gap", "method": {"name": "HSE06, without phonons or spin–orbit coupling, but for the values that name the coupling", "program": "dft", "known_error": "In our tests on 25 oxides of early transition metals to which it gave 2 to 4 eV, HSE06 missed the measured gap, mostly an edge of absorption, by 0.4 eV on average, and was usually too wide."}, "notes": ["HSE06's band edges were sought on its k-mesh, at points where the ground state's bands lie at or near their edges, and where its own levels pointed to a narrower gap. So a place that symmetry doesn't fix is usually taken from those bands, and is only rough.", "Coordinates of k are in the reciprocal axes of the conventional cell."], "caution": "The crystal's structure or ground state is in some doubt; see the notes after the results.", "values": {"band_gap_eV": 3.67, "gap_type": "indirect", "valence_top_at": "Γ", "conduction_bottom_at": "near k = (0.42, 0.34, 0.01)", "least_direct_gap_eV": 3.75, "least_direct_gap_at": "near k = (0.28, 0, 0.04)", "band_gap_with_spin_orbit_eV": 3.61}, "measured": ["Measured on MoO3 (orthorhombic alpha-MoO3, Pnma): band gap 3.2 eV.", "Measured on MoO3 (Pnma): optical gap 3.05 eV.", "Measured on MoO3 (orthorhombic alpha-MoO3, Pnma): smallest direct gap 3.2 eV (nanostructure, diffuse reflectance spectroscopy)."], "structure": {"cell": {"a": 7.474, "b": 5.168, "c": 5.364, "beta": 90.73}, "sites": [["Mo", "2a", 0, 0.2684, 0], ["Mo", "2a", 0.4997, 0.2498, 0.0074], ["O", "2a", 0.0689, 0.452, 0.6666], ["O", "2a", -0.018, 0.0423, 0.2409], ["O", "2a", 0.2742, 0.1612, -0.0282], ["O", "2a", 0.5693, -0.0465, 0.7526], ["O", "2a", 0.4804, 0.548, 1.1624], ["O", "2a", 0.7732, 0.3379, 0.942]], "relaxed_in": "r²SCAN+rVV10", "starting_structure": "a calculated one from the Alexandria database"}, "ground_state": {"method": "r²SCAN+rVV10", "program": "dft", "energy_above_hull_meV_per_atom": 17, "band_gap_eV": 2.73, "magnetic_order": "none"}, "notes_on_the_results": {"notes": ["The gap with spin–orbit coupling is HSE06's, less the 0.06 eV that the coupling takes from the gap in r²SCAN on this structure.", "The remaining notes are on the crystal's structure and ground state.", "The crystal's relaxation moved far from the starting structure.", "The crystal's strongest bonds, judged by their lengths, formed layers before its relaxation, and now form a three-dimensional network.", "The crystal lies 17 meV per atom above another structure of this formula, in space group P2_1/c."]}, "run_times": {"this_property": ["HSE06 single point with band energies (16 atoms, 48 k-points, bands at 12 k-points): 56 s on 16 vCPUs (AMD EPYC).", "r²SCAN single point (16 atoms, 48 k-points): 11 s on 4 vCPUs (AMD EPYC).", "r²SCAN single point (16 atoms, 200 k-points): 14 s on 16 vCPUs (AMD EPYC).", "r²SCAN single point with band energies, 2 runs (16 atoms, 48 k-points): 10 s (bands at 81 k-points) and 15 s (bands at 103 k-points) on 16 vCPUs (AMD EPYC).", "r²SCAN single point with band energies (16 atoms, 48 k-points, bands at 15 k-points): 16 s on 4 vCPUs (AMD EPYC).", "r²SCAN+SOC single point with band energies (16 atoms, 48 k-points, with a search for the band edges over many further k-points): 51 s on 16 vCPUs (AMD EPYC).", "Together these used 41 vCPU-minutes.", "Of these, the runs added for a study of the band edges with spin–orbit coupling (methods run: r²SCAN, r²SCAN+SOC) used 26 vCPU-minutes.", "A calculation may also rest on runs that weren't added for it."]}}